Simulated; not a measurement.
{"series": "dissociative adsorption, as the site changes (reaction: H₂O(g) → OH* + H*; crystal: GaAs; face: (001)-β2(2×4); cover of the other sites: none)", "what_changes": "the site", "about": "These values are gathered from the members' own records, and the series may have further members that aren't given here. A pair of members is compared in the methods that have both. The methods disagree on it if two put it in opposite orders, each by more than any stated margin, and it's otherwise too close to tell if one is within that margin. Signs are counted likewise. A percentage is null where the mean size is within the margin. Agreement between methods doesn't show that they're right.", "quantities": [{"quantity": "the barrier from the lowest earlier minimum on the surface to the saddle, in eV", "methods_and_checks": ["Plane-wave PAW DFT on slabs in the DFT code, with no zero-point terms. A learned potential proposed the structures, r²SCAN+rVV10 converged them, and any other method is a single point on those. This sort of step missed our check against measurements. Against 3 measured activation energies of hydrides' and HCl's sticking on Si(001) and Ge(001), with zero-point terms added and the lowest of our mechanisms for each, r²SCAN+rVV10 was off by 0.33 eV on average (98% of their mean size), and too low in each. On the same structures the error was 0.26 eV (77%) in HSE06-D3(BJ), 0.21 eV (62%) in rev-vdW-DF2, 0.19 eV (57%) in RPBE. An apparent activation energy of sticking is only a rough measure of the saddle's energy from the gas. RPBE has no dispersion term, so can put a state that dispersion binds, as it does a large adsorbed molecule, far too high. The methods' agreement is therefore also counted without it."], "members": [{"member": "at a threefold atom at the trench's edge and the dimer atom that it bears (bare Ga and bare As)", "r²SCAN+rVV10": 1.27, "HSE06-D3(BJ)": 1.34, "rev-vdW-DF2": 1.21, "RPBE": 1.18, "ωB97M-V": 1.43}, {"member": "at the two atoms of one dimer (bare As and bare As)", "note": "Its own record lists a doubt. ", "r²SCAN+rVV10": 3.0, "HSE06-D3(BJ)": 3.1, "rev-vdW-DF2": 2.61, "RPBE": 2.52, "ωB97M-V": 3.36}], "agreement": {"margin": 0.03, "all methods but RPBE": {"on_each_member's_sign": {"agree": 2, "disagree": 0}, "on_each_pair's_order": {"agree": 1, "disagree": 0}}, "all methods": {"on_each_member's_sign": {"agree": 2, "disagree": 0}, "on_each_pair's_order": {"agree": 1, "disagree": 0}}, "HSE06-D3(BJ) against r²SCAN+rVV10": {"on_each_member's_sign": {"agree": 2, "disagree": 0}, "on_each_pair's_order": {"agree": 1, "disagree": 0}, "mean_difference": 0.085, "mean_absolute_difference_as_percent_of_the_mean_size": 4.0, "mean_absolute_difference_in_changes_between_members_as_percent_of_their_mean_size": 1.7}, "rev-vdW-DF2 against r²SCAN+rVV10": {"on_each_member's_sign": {"agree": 2, "disagree": 0}, "on_each_pair's_order": {"agree": 1, "disagree": 0}, "mean_difference": -0.225, "mean_absolute_difference_as_percent_of_the_mean_size": 10.5, "mean_absolute_difference_in_changes_between_members_as_percent_of_their_mean_size": 19.1}, "ωB97M-V against r²SCAN+rVV10": {"on_each_member's_sign": {"agree": 2, "disagree": 0}, "on_each_pair's_order": {"agree": 1, "disagree": 0}, "mean_difference": 0.26, "mean_absolute_difference_as_percent_of_the_mean_size": 12.2, "mean_absolute_difference_in_changes_between_members_as_percent_of_their_mean_size": 11.6}, "RPBE against r²SCAN+rVV10": {"on_each_member's_sign": {"agree": 2, "disagree": 0}, "on_each_pair's_order": {"agree": 1, "disagree": 0}, "mean_difference": -0.285, "mean_absolute_difference_as_percent_of_the_mean_size": 13.3, "mean_absolute_difference_in_changes_between_members_as_percent_of_their_mean_size": 22.5}}}, {"quantity": "the largest rise on the whole way from the reactants to the products, any desorption included, in eV", "methods_and_checks": ["Plane-wave PAW DFT on slabs in the DFT code, with no zero-point terms. A learned potential proposed the structures, r²SCAN+rVV10 converged them, and any other method is a single point on those. This sort of step missed our check against measurements. Against 3 measured activation energies of hydrides' and HCl's sticking on Si(001) and Ge(001), with zero-point terms added and the lowest of our mechanisms for each, r²SCAN+rVV10 was off by 0.33 eV on average (98% of their mean size), and too low in each. On the same structures the error was 0.26 eV (77%) in HSE06-D3(BJ), 0.21 eV (62%) in rev-vdW-DF2, 0.19 eV (57%) in RPBE. An apparent activation energy of sticking is only a rough measure of the saddle's energy from the gas. RPBE has no dispersion term, so can put a state that dispersion binds, as it does a large adsorbed molecule, far too high. The methods' agreement is therefore also counted without it."], "members": [{"member": "at a threefold atom at the trench's edge and the dimer atom that it bears (bare Ga and bare As)", "r²SCAN+rVV10": 1.27, "HSE06-D3(BJ)": 1.34, "rev-vdW-DF2": 1.21, "RPBE": 1.18, "ωB97M-V": 1.43}, {"member": "at the two atoms of one dimer (bare As and bare As)", "note": "Its own record lists a doubt. ", "r²SCAN+rVV10": 3.0, "HSE06-D3(BJ)": 3.1, "rev-vdW-DF2": 2.61, "RPBE": 2.52, "ωB97M-V": 3.36}], "agreement": {"margin": 0.03, "all methods but RPBE": {"on_each_member's_sign": {"agree": 2, "disagree": 0}, "on_each_pair's_order": {"agree": 1, "disagree": 0}}, "all methods": {"on_each_member's_sign": {"agree": 2, "disagree": 0}, "on_each_pair's_order": {"agree": 1, "disagree": 0}}, "HSE06-D3(BJ) against r²SCAN+rVV10": {"on_each_member's_sign": {"agree": 2, "disagree": 0}, "on_each_pair's_order": {"agree": 1, "disagree": 0}, "mean_difference": 0.085, "mean_absolute_difference_as_percent_of_the_mean_size": 4.0, "mean_absolute_difference_in_changes_between_members_as_percent_of_their_mean_size": 1.7}, "rev-vdW-DF2 against r²SCAN+rVV10": {"on_each_member's_sign": {"agree": 2, "disagree": 0}, "on_each_pair's_order": {"agree": 1, "disagree": 0}, "mean_difference": -0.225, "mean_absolute_difference_as_percent_of_the_mean_size": 10.5, "mean_absolute_difference_in_changes_between_members_as_percent_of_their_mean_size": 19.1}, "ωB97M-V against r²SCAN+rVV10": {"on_each_member's_sign": {"agree": 2, "disagree": 0}, "on_each_pair's_order": {"agree": 1, "disagree": 0}, "mean_difference": 0.26, "mean_absolute_difference_as_percent_of_the_mean_size": 12.2, "mean_absolute_difference_in_changes_between_members_as_percent_of_their_mean_size": 11.6}, "RPBE against r²SCAN+rVV10": {"on_each_member's_sign": {"agree": 2, "disagree": 0}, "on_each_pair's_order": {"agree": 1, "disagree": 0}, "mean_difference": -0.285, "mean_absolute_difference_as_percent_of_the_mean_size": 13.3, "mean_absolute_difference_in_changes_between_members_as_percent_of_their_mean_size": 22.5}}}, {"quantity": "the saddle's energy from the gas, in eV", "methods_and_checks": ["Plane-wave PAW DFT on slabs in the DFT code, with no zero-point terms. A learned potential proposed the structures, r²SCAN+rVV10 converged them, and any other method is a single point on those. This sort of step missed our check against measurements. Against 3 measured activation energies of hydrides' and HCl's sticking on Si(001) and Ge(001), with zero-point terms added and the lowest of our mechanisms for each, r²SCAN+rVV10 was off by 0.33 eV on average (98% of their mean size), and too low in each. On the same structures the error was 0.26 eV (77%) in HSE06-D3(BJ), 0.21 eV (62%) in rev-vdW-DF2, 0.19 eV (57%) in RPBE. An apparent activation energy of sticking is only a rough measure of the saddle's energy from the gas. RPBE has no dispersion term, so can put a state that dispersion binds, as it does a large adsorbed molecule, far too high. The methods' agreement is therefore also counted without it."], "members": [{"member": "at a threefold atom at the trench's edge and the dimer atom that it bears (bare Ga and bare As)", "r²SCAN+rVV10": 0.39, "HSE06-D3(BJ)": 0.51, "rev-vdW-DF2": 0.54, "RPBE": 0.9, "ωB97M-V": 0.56}, {"member": "at the two atoms of one dimer (bare As and bare As)", "note": "Its own record lists a doubt. ", "r²SCAN+rVV10": 2.11, "HSE06-D3(BJ)": 2.27, "rev-vdW-DF2": 1.93, "RPBE": 2.23, "ωB97M-V": 2.49}], "agreement": {"margin": 0.03, "all methods but RPBE": {"on_each_member's_sign": {"agree": 2, "disagree": 0}, "on_each_pair's_order": {"agree": 1, "disagree": 0}}, "all methods": {"on_each_member's_sign": {"agree": 2, "disagree": 0}, "on_each_pair's_order": {"agree": 1, "disagree": 0}}, "HSE06-D3(BJ) against r²SCAN+rVV10": {"on_each_member's_sign": {"agree": 2, "disagree": 0}, "on_each_pair's_order": {"agree": 1, "disagree": 0}, "mean_difference": 0.14, "mean_absolute_difference_as_percent_of_the_mean_size": 11.2, "mean_absolute_difference_in_changes_between_members_as_percent_of_their_mean_size": 2.3}, "rev-vdW-DF2 against r²SCAN+rVV10": {"on_each_member's_sign": {"agree": 2, "disagree": 0}, "on_each_pair's_order": {"agree": 1, "disagree": 0}, "mean_difference": -0.015, "mean_absolute_difference_as_percent_of_the_mean_size": 13.2, "mean_absolute_difference_in_changes_between_members_as_percent_of_their_mean_size": 19.2}, "ωB97M-V against r²SCAN+rVV10": {"on_each_member's_sign": {"agree": 2, "disagree": 0}, "on_each_pair's_order": {"agree": 1, "disagree": 0}, "mean_difference": 0.275, "mean_absolute_difference_as_percent_of_the_mean_size": 22.0, "mean_absolute_difference_in_changes_between_members_as_percent_of_their_mean_size": 12.2}, "RPBE against r²SCAN+rVV10": {"on_each_member's_sign": {"agree": 2, "disagree": 0}, "on_each_pair's_order": {"agree": 1, "disagree": 0}, "mean_difference": 0.315, "mean_absolute_difference_as_percent_of_the_mean_size": 25.2, "mean_absolute_difference_in_changes_between_members_as_percent_of_their_mean_size": 22.7}}}, {"quantity": "the adsorption energy, in eV", "methods_and_checks": ["Plane-wave PAW DFT on slabs in the DFT code, with no zero-point terms. A learned potential proposed the structures, r²SCAN+rVV10 converged them, and any other method is a single point on those. This sort of step missed our check against measurements. Against 3 measured activation energies of hydrides' and HCl's sticking on Si(001) and Ge(001), with zero-point terms added and the lowest of our mechanisms for each, r²SCAN+rVV10 was off by 0.33 eV on average (98% of their mean size), and too low in each. On the same structures the error was 0.26 eV (77%) in HSE06-D3(BJ), 0.21 eV (62%) in rev-vdW-DF2, 0.19 eV (57%) in RPBE. An apparent activation energy of sticking is only a rough measure of the saddle's energy from the gas. RPBE has no dispersion term, so can put a state that dispersion binds, as it does a large adsorbed molecule, far too high. The methods' agreement is therefore also counted without it."], "members": [{"member": "at a threefold atom at the trench's edge and the dimer atom that it bears (bare Ga and bare As)", "r²SCAN+rVV10": -0.89, "HSE06-D3(BJ)": -0.83, "rev-vdW-DF2": -0.67, "RPBE": -0.29, "ωB97M-V": -0.87}, {"member": "at the two atoms of one dimer (bare As and bare As)", "note": "Its own record lists a doubt. ", "r²SCAN+rVV10": -0.89, "HSE06-D3(BJ)": -0.83, "rev-vdW-DF2": -0.67, "RPBE": -0.29, "ωB97M-V": -0.86}], "agreement": {"margin": 0.03, "all methods but RPBE": {"on_each_member's_sign": {"agree": 2, "disagree": 0}, "on_each_pair's_order": {"agree": 0, "disagree": 0, "too_close_to_tell": 1}}, "all methods": {"on_each_member's_sign": {"agree": 2, "disagree": 0}, "on_each_pair's_order": {"agree": 0, "disagree": 0, "too_close_to_tell": 1}}, "HSE06-D3(BJ) against r²SCAN+rVV10": {"on_each_member's_sign": {"agree": 2, "disagree": 0}, "on_each_pair's_order": {"agree": 0, "disagree": 0, "too_close_to_tell": 1}, "mean_difference": 0.06, "mean_absolute_difference_as_percent_of_the_mean_size": 6.7, "mean_absolute_difference_in_changes_between_members_as_percent_of_their_mean_size": null}, "rev-vdW-DF2 against r²SCAN+rVV10": {"on_each_member's_sign": {"agree": 2, "disagree": 0}, "on_each_pair's_order": {"agree": 0, "disagree": 0, "too_close_to_tell": 1}, "mean_difference": 0.22, "mean_absolute_difference_as_percent_of_the_mean_size": 24.7, "mean_absolute_difference_in_changes_between_members_as_percent_of_their_mean_size": null}, "ωB97M-V against r²SCAN+rVV10": {"on_each_member's_sign": {"agree": 2, "disagree": 0}, "on_each_pair's_order": {"agree": 0, "disagree": 0, "too_close_to_tell": 1}, "mean_difference": 0.025, "mean_absolute_difference_as_percent_of_the_mean_size": 2.8, "mean_absolute_difference_in_changes_between_members_as_percent_of_their_mean_size": null}, "RPBE against r²SCAN+rVV10": {"on_each_member's_sign": {"agree": 2, "disagree": 0}, "on_each_pair's_order": {"agree": 0, "disagree": 0, "too_close_to_tell": 1}, "mean_difference": 0.6, "mean_absolute_difference_as_percent_of_the_mean_size": 67.4, "mean_absolute_difference_in_changes_between_members_as_percent_of_their_mean_size": null}}}, {"quantity": "the reaction energy, in eV", "methods_and_checks": ["Plane-wave PAW DFT on slabs in the DFT code, with no zero-point terms. A learned potential proposed the structures, r²SCAN+rVV10 converged them, and any other method is a single point on those. This sort of step missed our check against measurements. Against 3 measured activation energies of hydrides' and HCl's sticking on Si(001) and Ge(001), with zero-point terms added and the lowest of our mechanisms for each, r²SCAN+rVV10 was off by 0.33 eV on average (98% of their mean size), and too low in each. On the same structures the error was 0.26 eV (77%) in HSE06-D3(BJ), 0.21 eV (62%) in rev-vdW-DF2, 0.19 eV (57%) in RPBE. An apparent activation energy of sticking is only a rough measure of the saddle's energy from the gas. RPBE has no dispersion term, so can put a state that dispersion binds, as it does a large adsorbed molecule, far too high. The methods' agreement is therefore also counted without it."], "members": [{"member": "at a threefold atom at the trench's edge and the dimer atom that it bears (bare Ga and bare As)", "r²SCAN+rVV10": -0.62, "HSE06-D3(BJ)": -0.56, "rev-vdW-DF2": -0.38, "RPBE": -0.08, "ωB97M-V": -0.65}, {"member": "at the two atoms of one dimer (bare As and bare As)", "note": "Its own record lists a doubt. ", "r²SCAN+rVV10": 0.28, "HSE06-D3(BJ)": 0.38, "rev-vdW-DF2": 0.38, "RPBE": 0.81, "ωB97M-V": 0.17}], "agreement": {"margin": 0.03, "all methods but RPBE": {"on_each_member's_sign": {"agree": 2, "disagree": 0}, "on_each_pair's_order": {"agree": 1, "disagree": 0}}, "all methods": {"on_each_member's_sign": {"agree": 2, "disagree": 0}, "on_each_pair's_order": {"agree": 1, "disagree": 0}}, "HSE06-D3(BJ) against r²SCAN+rVV10": {"on_each_member's_sign": {"agree": 2, "disagree": 0}, "on_each_pair's_order": {"agree": 1, "disagree": 0}, "mean_difference": 0.08, "mean_absolute_difference_as_percent_of_the_mean_size": 17.8, "mean_absolute_difference_in_changes_between_members_as_percent_of_their_mean_size": 4.4}, "rev-vdW-DF2 against r²SCAN+rVV10": {"on_each_member's_sign": {"agree": 2, "disagree": 0}, "on_each_pair's_order": {"agree": 1, "disagree": 0}, "mean_difference": 0.17, "mean_absolute_difference_as_percent_of_the_mean_size": 37.8, "mean_absolute_difference_in_changes_between_members_as_percent_of_their_mean_size": 15.6}, "ωB97M-V against r²SCAN+rVV10": {"on_each_member's_sign": {"agree": 2, "disagree": 0}, "on_each_pair's_order": {"agree": 1, "disagree": 0}, "mean_difference": -0.07, "mean_absolute_difference_as_percent_of_the_mean_size": 15.6, "mean_absolute_difference_in_changes_between_members_as_percent_of_their_mean_size": 8.9}, "RPBE against r²SCAN+rVV10": {"on_each_member's_sign": {"agree": 2, "disagree": 0}, "on_each_pair's_order": {"agree": 1, "disagree": 0}, "mean_difference": 0.535, "mean_absolute_difference_as_percent_of_the_mean_size": 118.9, "mean_absolute_difference_in_changes_between_members_as_percent_of_their_mean_size": 1.1}}}]}